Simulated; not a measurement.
{"formula": "Ti2ON2", "space_group": "P1", "property": "spin–orbit splittings at the band edges", "method": {"name": "r²SCAN with spin–orbit coupling", "program": "dft", "known_error": "In our tests on 11 semiconductors with no atom heavier than tellurium, r²SCAN's split-off energies were typically 5% under the measured ones (in Carrier and Wei, arXiv:cond-mat/0403409), while its gaps are usually too narrow, and its spin splittings have had only one test against measurement (Sakano et al., arXiv:1205.3005)."}, "notes": ["The bands, and so the gap, were made self-consistent with spin–orbit coupling, with no atom moved.", "The remaining notes are on the crystal's structure and ground state.", "The gap in r²SCAN is typically 20 to 30% too narrow, by our tests."], "values": {"r²SCAN_gap_without_the_coupling_eV": 1.3, "r²SCAN_gap_with_the_coupling_eV": 1.3, "valence_top_at": "Γ", "conduction_bottom_at": "Γ", "valence_spin_splitting_meV": 0, "valence_spin_splitting_coefficient_α_eV_Å": "under 0.05", "conduction_spin_splitting_meV": 0, "conduction_spin_splitting_coefficient_α_eV_Å": "under 0.05"}, "structure": {"cell": {"a": 8.143, "b": 8.175, "c": 8.167, "alpha": 109.55, "beta": 109.39, "gamma": 109.35}, "sites": [["Ti", "1a", 0, 0, 0], ["Ti", "1a", 0.0022, 0.4994, 0.4914], ["Ti", "1a", 0.0525, 0.825, 0.2823], ["Ti", "1a", 0.2166, 0.5393, 0.2371], ["Ti", "1a", 0.2604, 0.2831, 0.5305], ["Ti", "1a", 0.2639, 0.7878, 0.0322], ["Ti", "1a", 0.2902, 0.0339, 0.832], ["Ti", "1a", 0.4685, 0.7437, 0.7937], ["Ti", "1a", 0.4992, 0.5727, 0.0756], ["Ti", "1a", 0.5132, 0.0814, 0.5757], ["Ti", "1a", 0.5366, 0.3199, 0.2713], ["Ti", "1a", 0.7007, 0.5279, 0.7406], ["Ti", "1a", 0.7392, 0.7871, 0.5351], ["Ti", "1a", 0.7617, 0.2976, 0.0479], ["Ti", "1a", 0.7959, 0.0402, 0.3249], ["Ti", "1a", 0.9592, 0.2545, 0.7948], ["O", "1a", 0.0288, 0.2976, 0.5841], ["O", "1a", 0.0298, 0.0158, 0.7545], ["O", "1a", 0.2434, 0.0549, 0.5768], ["O", "1a", 0.2552, 0.5114, 0.4909], ["O", "1a", 0.5214, 0.0107, 0.7933], ["O", "1a", 0.7945, 0.7778, 0.303], ["O", "1a", 0.8029, 0.561, 0.5428], ["O", "1a", 0.9755, 0.735, 0.9973], ["N", "1a", 0.0181, 0.0579, 0.2618], ["N", "1a", 0.2046, 0.7457, 0.7585], ["N", "1a", 0.2149, 0.5114, 0.9841], ["N", "1a", 0.2892, 0.0603, 0.082], ["N", "1a", 0.2987, 0.8267, 0.3093], ["N", "1a", 0.4771, 0.2761, 0.4864], ["N", "1a", 0.481, 0.5566, 0.3146], ["N", "1a", 0.4863, 0.5104, 0.805], ["N", "1a", 0.5148, 0.3232, 0.0215], ["N", "1a", 0.5309, 0.8368, 0.0745], ["N", "1a", 0.7068, 0.0121, 0.5272], ["N", "1a", 0.7148, 0.7983, 0.7696], ["N", "1a", 0.7462, 0.2386, 0.2622], ["N", "1a", 0.766, 0.3393, 0.8104], ["N", "1a", 0.9774, 0.5637, 0.2741], ["N", "1a", 0.987, 0.2443, 0.0403]], "relaxed_in": "r²SCAN", "starting_structure": "a calculated one from the Materials Project"}, "ground_state": {"method": "r²SCAN", "program": "dft", "energy_above_hull_meV_per_atom": 62, "magnetic_order": "none"}, "notes_on_the_results": {"notes": ["Without the coupling, the valence edge at Γ has three levels within 259 meV. With it, the second pair of levels there lies 182 meV lower than the first, and the third 260 meV lower. The closest fit to one threefold level has a split-off energy of 15 meV. That doesn't count as a value, since unrelated levels can fit so small an energy by chance.", "Without the coupling, the conduction edge isn't a threefold level that lies clear of the other bands, so it gets no split-off energy.", "Spins at the valence edge: the band's two branches lie within 1 meV of each other. Near Γ they have no splitting that is linear in k, or one with a coefficient under 0.05 eV Å. The fit gives about 0.010, which is too small to be resolved here.", "Spins at the conduction edge: the band's two branches lie within 1 meV of each other. Near Γ they have no splitting that is linear in k, or one with a coefficient under 0.05 eV Å."]}, "run_times": {"this_property": ["r²SCAN+SOC single point with band energies (40 atoms, 3×3×3 k-mesh, with a search for the band edges over many further k-points): 3.7 min on 16 vCPUs (AMD EPYC)."]}}